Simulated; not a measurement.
{"formula": "La2Rh4GeP3", "space_group": "P-4m2", "property": "Bader charges", "method": {"name": "r²SCAN, with Bader's analysis of the density", "program": "our DFT code", "known_error": "In our tests on over 100 crystals, our DFT code's and VASP's mean charges of an element differed by 0.01 e in the median, and by about 0.3 e at most, in perchlorates, where our DFT code's match a calculation with all the electrons."}, "notes": ["Sites are numbered by element in the order of the structure's list, and are given only where an element's atoms differ by 0.05 e or more.", "A Bader charge is not an oxidation state: in a salt it's usually smaller, and in an alloy it also counts how the atoms share the space.", "Our own script averages the atoms' charges, and gives any maximum of the density on a bond between two like atoms of a non-metal or metalloid to those atoms.", "Electrons between the atoms, as in an electride, count as an atom's unless the density has a maximum there."], "caution": "The crystal's structure or ground state is in some doubt; see the notes after the results.", "values": {"mean_charges_e": {"La": 1.58, "Rh": -0.47, "Ge": 0.17, "P": -0.49}, "charges_of_unlike_sites_e": {"Rh1": -0.29, "Rh2": -0.28, "Rh3": -0.65, "P1": -0.45, "P2": -0.51}, "mean_basin_volumes_Å3": {"La": 19.7, "Rh": 17.5, "Ge": 14.6, "P": 16.4}}, "structure": {"cell": {"a": 4.213, "c": 9.752}, "sites": [["La", "2g", 0, 0.5, 0.2547], ["Rh", "1a", 0, 0, 0], ["Rh", "1b", 0.5, 0.5, 0], ["Rh", "2g", 0, 0.5, 0.6234], ["Ge", "1c", 0.5, 0.5, 0.5], ["P", "1d", 0, 0, 0.5], ["P", "2g", 0, 0.5, 0.8685]], "relaxed_in": "r²SCAN", "starting_structure": "a calculated one from the Alexandria database"}, "ground_state": {"method": "r²SCAN", "program": "our DFT code", "energy_above_hull_meV_per_atom": 36, "magnetic_order": "ferromagnetic", "kind_of_order_is_decided_in_this_method": false}, "notes_on_the_results": {"notes": ["The remaining notes are on the crystal's structure and ground state.", "The magnetic order is undecided, since the lowest states are too close to rank with confidence. DFT often gives a metal weak moments that the real one lacks, so this one's may not be real.", "The ground state leaves out spin–orbit coupling, which is strong on Rh, and can change or remove the moments, and with them the order and any gap."]}, "run_times": {"this_property": ["Our DFT code, r²SCAN single point with Bader charges (10 atoms, 576 k-points, spin-polarised): 34 s on 16 vCPUs (AMD EPYC)."]}}